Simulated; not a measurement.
{"formula": "Co3Pt", "space_group": "P4/mmm", "property": "relaxed structure and formation energy", "method": {"name": "r²SCAN", "program": "dft", "known_error": "On magnetic metals in our tests, it missed measured formation enthalpies by 0.08 eV per atom and volumes by 2% on average. Its competing phases and elements may have used any of our builds. Put on one zero, their energies agreed within 0.13 meV per atom in nine of ten, but about one magnetic run in fifty ended in another state."}, "notes": ["A learned potential took the relaxation's first steps, and DFT finished it. No distortion of lower symmetry was looked for, except any that an order of spins or orbitals brings, so the crystal may be unstable against one.", "The values with spin–orbit coupling rest on a further run, with no atom moved and the spins started along c. All the others leave it out.", "The hull is built from a list of measured and predicted phases of these elements, in the same method. Most of those were relaxed by a learned potential and then loosely by DFT, which in a few left the potential's cell as it was.", "In our tests the cohesive energies of 22 transition metals missed by 0.4 eV per atom on average, and a compound carries its elements' errors in proportion.", "The states at the Fermi level are averaged over about 0.1 eV.", "A label such as Co1 counts that element's sites, in the structure's order.", "The formation energy is relative to ferromagnetic fcc Co (lower in r²SCAN than its usual form) and fcc Pt.", "r²SCAN puts the magnetic metals Cr, Fe and Co too low in energy beside many of their compounds, so one that has been made can seem unstable, most of all where that element is among its competing phases. In our tests, the formation energies of CoSb, Co₂P, Zr₂Co, HfCo₂, FeGe, FeSi and Cr₃Si lay about 0.1 to 0.2 eV per atom above measured ones, but those of Pt's alloys with Cr or Fe (CrPt₃, FePt, FePt₃ and Fe₃Pt) lay about as far below.", "r²SCAN can give a metal moments that are too large, or that the real one lacks, and can choose the wrong order."], "caution": "Some of these results are doubtful; see the notes after them.", "structure": {"cell": {"a": 2.641, "c": 6.965}, "sites": [["Co", "1a", 0, 0, 0], ["Co", "2h", 0.5, 0.5, 0.2287], ["Pt", "1b", 0, 0, 0.5]], "relaxed_in": "r²SCAN", "before_relaxation": {"source": "a calculated one from the Alexandria database", "space_group": "P4/mmm", "cell": {"a": 2.635, "c": 7.071}, "sites": [["Co", "1a", 0, 0, 0], ["Co", "2h", 0.5, 0.5, 0.2294], ["Pt", "1b", 0, 0, 0.5]]}}, "values": {"formation_energy_eV_per_atom": -0.028, "energy_above_hull_meV_per_atom": 89, "cohesive_energy_eV_per_atom": 4.99, "band_gap_eV": 0.0, "states_at_fermi_level_per_eV_per_atom": 0.75, "unenhanced_sommerfeld_coefficient_mJ_per_K2_per_mol_of_atoms": 1.77, "density_g_per_cm3": 12.71, "volume_Å3_per_atom": 12.15, "magnetic_order": "ferromagnetic", "kind_of_order_is_decided_in_this_method": true, "net_moment_μB_per_formula_unit": 6.17, "formation_energy_with_spin_orbit_eV_per_atom": -0.024, "band_gap_with_spin_orbit_eV": 0.0, "states_at_fermi_level_with_spin_orbit_per_eV_per_atom": 0.76, "dimensions_of_bonding": 3, "is_polar": false, "nearest_neighbours_Å": {"Co–Co": 2.45, "Pt–Pt": 2.64}, "neighbours": {"Co1": "12 Co (8 at 2.45 and 4 at 2.64 Å) [cuboctahedron]", "Co2": "8 Co (4 at 2.45 and 4 at 2.64 Å) and 4 Pt at 2.66 Å [cuboctahedron]", "Pt": "4 Pt at 2.64 Å and 8 Co at 2.66 Å [cuboctahedron]"}, "lowest_mixture_of_other_formulas": [{"formula": "CoPt", "space_group": "P4/mmm", "share_of_atoms": 0.5, "formation_energy_eV_per_atom": -0.136, "structure_is_from": "the Materials Project"}, {"formula": "Co", "share_of_atoms": 0.5}], "energy_above_that_mixture_meV_per_atom": 40}, "notes_on_the_results": {"notes": ["The crystal lies 89 meV per atom above another structure of this formula, one from the Materials Project in space group P6_3/mmc. That structure has a formation energy of −0.117 eV per atom and 12.0 Å³ per atom, and is listed with 8 atoms in its primitive cell. On its own mesh of k-points, that structure's gap is zero in r²SCAN."]}, "run_times": {"relaxation_and_ground_state": ["The learned potential PET-OMat, first guess at the structure, which DFT may not use (4 atoms): 8 s on 4 vCPUs (AMD EPYC).", "r²SCAN single point, 16 runs: from 5 s (4 atoms, 968 k-points, light settings) to 96 s (8 atoms, 512 k-points, spin-polarised, light settings) on 4 vCPUs (Intel Xeon), summing to 7.5 min.", "r²SCAN single point, 4 runs (8 atoms, spin-polarised): from 12 s (486 k-points, light settings) to 35 s (2,166 k-points) on 16 vCPUs, summing to 92 s.", "r²SCAN relaxation (4 atoms, 768 k-points, spin-polarised, 7 steps): 40 s on 4 vCPUs (Intel Xeon).", "r²SCAN relaxation, 5 runs (spin-polarised): from 21 s (8 atoms, 384 k-points, 11 steps) to 36 s (8 atoms, 2,166 k-points, 5 steps) on 16 vCPUs, summing to 2.3 min.", "r²SCAN single point with band energies (4 atoms, 4,332 k-points, bands at 381 k-points, spin-polarised): 21 s on 16 vCPUs (Intel Xeon).", "r²SCAN single point with density of states (4 atoms, 3,456 k-points, spin-polarised): 22 s on 16 vCPUs (Intel Xeon).", "r²SCAN+SOC single point with density of states (4 atoms, 3,456 k-points): 52 s on 16 vCPUs (Intel Xeon).", "Together these used 2.0 vCPU-hours."]}}